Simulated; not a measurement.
{"step": "Al(CH3CH(CH2)CH3)* → Al* + CH3CH(CH2)CH3*", "abbreviations": {"CH3CH(CH2)CH3": "isobutyl, C4H9"}, "face": "Al₃Ti(110)", "about": "Part of a network of reactions for the thermal atomic layer deposition of Al3Ti on itself. The slab was cut from the crystal at rev-vdW-DF2's lattice (a = 3.833, c = 8.610 Å), and is 8.1 Å thick, with its lowest 57% of atoms held and Al outermost. In rev-vdW-DF2 it had the lowest surface energy of 23 endings of 9 low-index faces that aren't polar, each in its smallest cell, at chemical potentials midway between those of the film's equilibria with its two neighbouring solids. In rev-vdW-DF2's tests of this slab with Cl, CO and an adatom, a finer k-mesh than the energies' moved an energy of adsorption by up to 0.03 eV (1.9%), a wider cell (where the site was the same) by 0.007 eV (0.5%), and more held layers by 0.07 eV (4.5%), where the percentages are of those energies' mean size.", "method": "Plane-wave PAW DFT in our DFT code. rev-vdW-DF2 made the structures and vibrations, from starts that learned potentials proposed, and r²SCAN+rVV10, optB88-vdW and RPBE are single points on those structures. optB88-vdW is close kin to rev-vdW-DF2, so their agreement shows little, and RPBE has no dispersion, so it binds large fragments too weakly. A star marks what is adsorbed. Each fragment is alone in its cell on a clean face, where a film that grows is crowded and rough. Energies are electronic, with no zero-point energy unless they say so. The slab is Al66Ti18, with its lowest 48 atoms held, in a cell of 1.40 nm² by 27.5 Å, with a dipole correction. Its k-mesh is 2×2 shifted for structures and 3×3 shifted for energies, which are extrapolated from a Gaussian smearing of 0.2 eV. Each energy had a search for lower electronic states. rev-vdW-DF2's also tested for a magnet, and the other methods have spin only where it found one. Wavenumbers are with the slab held still, so by the reduced mass the stretch of a bond to one of its atoms is too low, by up to about half where that atom is much the lighter. Reactants and products are each at their lowest found, and apart, from runs that aren't among those timed here. Atoms count as bonded within 1.22 times the sum of their covalent radii plus 0.1 Å, and hollows of different stacking aren't told apart.", "search": "The learned potential PET-MAD began 18 scans and 40 guesses with the bonds half made, and refined the lowest, which it also tried at 24 other places. Another learned potential climbed from 32 copies of the lowest tops. DFT tried 4 of the lowest paths, and a lower one may exist. Moves between sites and conformers are taken to be faster than the step. One calculator jumped between all these structures, which is the likely cause of any warning on its trajectory's energy.", "known_errors": ["Against 15 barriers of small molecules on Ru, Rh, Ir and NiAl, derived from measurements (three are those of functionals that match molecular beams, one of them RPBE), the mean absolute error was 0.41 eV (46% of the mean size) in rev-vdW-DF2, 0.50 (55%) in r²SCAN+rVV10, 0.35 (39%) in optB88-vdW and 0.16 (18%) in RPBE. On average rev-vdW-DF2 put the 7 from the gas 0.56 eV (77%) too low, the 5 splittings on the surface 0.29 eV (31%) too low and the 3 recombinations 0.28 eV (22%) too high. In rev-vdW-DF2, 29 differences between them of over 0.2 eV (0.87 on average) were 58% off, and 86% had the right sign. So rev-vdW-DF2 missed our pass mark (0.2 eV and 25%, with differences under 50% off and 85% right in sign). RPBE met it. Trends between faces are barely tested. No measured case had a halogen, a precursor or a large ligand, or was on Mo or a silicide.", "In all 26 whole reactions that were checked against tabulated enthalpies (of metal halides, carbonyls and RuO₄), all four methods put the way from the gaseous precursor to the film too far uphill, by a mean 1.6 to 1.9 eV a molecule (47% to 57% of the mean size). Their spread doesn't show this error, and how it's shared among the steps is unknown.", "A random 162 steps were searched again on PET-MAD alone, about three times as hard and from another seed. In rev-vdW-DF2 its top was over 0.1 eV lower (about 14% of a typical barrier) in 24, and that much higher in 11. Only 10 of the lower ones were converged saddles that lead to the products, and those were at most 0.5 eV lower.", "As a test of the program alone, VASP made r²SCAN+rVV10 single points on the same structures for 1099 steps of smaller fragments without spin. Its barriers differed from our DFT code's by a mean 0.004 eV (0.6% of their mean size), and by at most 0.03."], "outcome": "The top is a saddle that was converged on DFT's forces, with a negative curvature along its mode. DFT relaxations from its two sides gave the structures before and after it. Those could stop at 0.05 eV/Å, so either may be a shelf and no true minimum.", "top_above_the_reactants_eV": {"rev-vdW-DF2": 1.08, "r²SCAN+rVV10": 1.25, "optB88-vdW": 1.1, "RPBE": 1.24, "range": "0.17 eV, 15% of their mean size (0.17 eV without RPBE)"}, "reaction_energy_eV": {"rev-vdW-DF2": 0.52, "r²SCAN+rVV10": 0.63, "optB88-vdW": 0.5, "RPBE": 0.52, "range": "0.13 eV, 24% of their mean size (0.13 eV without RPBE)", "signs": "agree"}, "rates": {"about": "By transition-state theory, at kT/h over the highest in free energy of the top and the two sides, with no tunnelling, diffusion or count of equivalent paths. Where two fragments meet, a constant is per site, and is to be multiplied by both coverages. The adsorbate's atoms vibrate harmonically on a rigid slab, with imaginary modes and those under 50 cm⁻¹ raised to that, which understates the entropy of what is loosely bound.", "°C": [200, 300, 400], "forward": {"rev-vdW-DF2_zero_point_change_to_the_top_eV": -0.04, "rev-vdW-DF2_prefactor_over_the_top_at_300_°C_per_s": "3.6e+12", "log10_rate_constant_per_s": {"rev-vdW-DF2": [1.5, 3.4, 4.8], "r²SCAN+rVV10": [-0.3, 1.9, 3.6], "optB88-vdW": [1.3, 3.3, 4.7], "RPBE": [-0.2, 2.1, 3.7], "range": [1.8, 1.5, 1.2], "range_without_RPBE": [1.8, 1.5, 1.2]}}, "backward": {"rev-vdW-DF2_zero_point_change_to_the_top_eV": -0.02, "rev-vdW-DF2_prefactor_over_the_top_at_300_°C_per_s": "2.9e+12", "log10_rate_constant_per_s": {"rev-vdW-DF2": [6.6, 7.7, 8.4], "r²SCAN+rVV10": [6.1, 7.2, 8.0], "optB88-vdW": [6.3, 7.4, 8.1], "RPBE": [5.1, 6.4, 7.3], "range": [1.5, 1.3, 1.1], "range_without_RPBE": [0.5, 0.5, 0.4]}}}, "in_rev-vdW-DF2": {"apart": {"Al(CH3CH(CH2)CH3)*": "Al to 4 Al and 1 Ti", "Al*": "Al to 5 Al", "CH3CH(CH2)CH3*": "C to 1 Al"}, "along_the_path": {"before": {"eV_against_the_top_on_the_structures_mesh": -0.95, "parting_Al1–C2_Å": 1.98, "bonded": "Al to 4 Al and 1 Ti"}, "top": {"eV_against_the_top_on_the_structures_mesh": 0.0, "parting_Al1–C2_Å": 2.61, "bonded": "Al to 4 Al and 1 Ti; C to 1 Al"}, "after": {"eV_against_the_top_on_the_structures_mesh": -0.6, "parting_Al1–C2_Å": 4.76, "bonded": "Al to 5 Al; C to 1 Al"}}, "at_the_top": {"bonds_to_the_slab_Å": {"Al1–Ti(s)": [2.59], "Al1–Al(s)": [2.67, 2.72, 3.04, 3.13], "C2–Al(s)": [2.1]}, "own_bonds_Å": {"C2–C5": 1.54, "C5–C7": 1.53, "C5–C11": 1.53}, "bader_charge_e": -0.75, "bader_charges_e": {"Al1": 0.04, "C2": -0.73, "C5": 0.07, "C7": 0.03, "C11": 0.01}, "work_function_eV": {"clean": 4.3, "with_it": 4.07}, "d_band_centre_of_the_bonded_atoms_when_clean_eV": 1.23, "largest_move_of_a_slab_atom_Å": 0.31, "wavenumbers_cm-1": "90i 25 43 69 95 127 176 214 233 237 283 358 392 500 521 798 894 931 939 964 1033 1129 1153 1167 1283 1294 1346 1363 1375 1425 1434 1446 1449 2754 2819 2878 2917 2925 2976 2992 2996 2999", "structure_Å": "Al1 0.00 0.00 1.20; C2 1.03 -2.10 2.35; H3 1.52 -1.17 2.71; H4 1.81 -2.86 2.55; C5 -0.21 -2.43 3.22; H6 -1.09 -1.89 2.81; C7 -0.02 -1.96 4.66; H8 0.16 -0.88 4.71; H9 0.84 -2.47 5.13; H10 -0.92 -2.18 5.27; C11 -0.53 -3.92 3.16; H12 -1.45 -4.15 3.73; H13 -0.68 -4.27 2.13; H14 0.29 -4.51 3.59; Ti(s) -0.49 -0.10 -1.34; Al(s) -1.82 -2.21 -0.06; Al(s) 0.97 2.21 0.08; Al(s) 0.97 -2.37 0.27; Al(s) -1.82 2.10 -0.04"}}, "run_times": ["a search for a fragment's poses with the learned potential PET-MAD (98 atoms): 810 s on 16 vCPUs (Intel Xeon).", "a search for a step's saddles with the learned potential PET-MAD (98 atoms): 1,432 s on 16 vCPUs (Intel Xeon).", "rev-vdW-DF2 search for a saddle and its ends in our DFT code, with the learned potential PET-MAD choosing the steps, 2 runs (98 atoms): 677 to 2,058 s each on 16 vCPUs (AMD EPYC, Intel Xeon).", "rev-vdW-DF2 relaxation of a slab in our DFT code (84 atoms): 22 s on 16 vCPUs (AMD EPYC).", "rev-vdW-DF2 single point on a slab in our DFT code, with a search for lower electronic states, 3 runs (84 to 98 atoms): 15 to 326 s each on 16 vCPUs (AMD EPYC).", "r²SCAN+rVV10 single point on a slab in our DFT code, with a search for lower electronic states, 2 runs (84 to 98 atoms): 85 to 228 s each on 16 vCPUs (AMD EPYC, Intel Xeon).", "optB88-vdW single point on a slab in our DFT code, with a search for lower electronic states, 2 runs (84 to 98 atoms): 29 to 60 s each on 16 vCPUs (AMD EPYC, Intel Xeon).", "RPBE single point on a slab in our DFT code, with a search for lower electronic states, 2 runs (84 to 98 atoms): 21 to 33 s each on 16 vCPUs (AMD EPYC).", "searches for saddles and their ends with a learned potential, and not DFT (98 atoms): 42 s on one shared H100.", "rev-vdW-DF2 force constants of an adsorbate by finite differences in our DFT code, 3 runs (98 atoms): 299 to 730 s each on 16 vCPUs (AMD EPYC, Intel Xeon)."]}